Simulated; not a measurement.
{"formula": "TlMnVS3", "space_group": "Cmcm", "property": "magnetic ordering temperature, exchange couplings and magnons", "method": {"name": "r²SCAN linear response, with a classical Monte Carlo", "program": "The DFT code and UppASD 6.0.2"}, "notes": ["These values belong to the calculated collinear order, which may well not be the real one, and another order would have others.", "The spins are turned slightly, with all the electrons free to relax, and the energy is mapped on E = −Σ J e·e over pairs of unit vectors, so a positive J favours parallel spins.", "The model leaves out anisotropy, which can hold a collinear order against a small gain.", "The Curie–Weiss temperature is much rougher than an ordering temperature, and can have the wrong sign where couplings compete.", "A coupling's neighbours are the number of such pairs that an atom of its first site has, on average.", "The values leave out spin–orbit coupling.", "The remaining notes are on the crystal's structure and ground state.", "r²SCAN can choose the wrong magnetic order, or give one to a crystal that really has none."], "caution": "Some of these results are doubtful; see the notes after them.", "structure": {"cell": {"a": 3.677, "b": 14.389, "c": 9.567}, "sites": [["Tl", "4c", 0, 0.2547, 0.25], ["Mn", "4c", 0, 0.538, 0.25], ["V", "4a", 0, 0, 0], ["S", "4c", 0, 0.9402, 0.25], ["S", "8f", 0, 0.3849, 0.542]], "relaxed_in": "r²SCAN", "starting_structure": "a calculated one from the Alexandria database"}, "values": {"neel_temperature_K": null, "mean_field_temperature_K": null, "curie_weiss_temperature_K": -604, "model_keeps_the_order": false, "magnon_bandwidth_meV": null, "mean_spins_with_what_they_induce_μB": {"Mn": 4.4, "V": 1.92}, "chief_couplings": [{"pair": "Mn–V", "distance_Å": 3.07, "neighbours": 2, "spins": "opposed", "J_meV": -48.9}, {"pair": "Mn–V", "distance_Å": 3.07, "neighbours": 2, "spins": "parallel", "J_meV": 22.4}, {"pair": "Mn–V", "distance_Å": 6.04, "neighbours": 2, "spins": "opposed", "J_meV": -2.9}, {"pair": "Mn–V", "distance_Å": 6.04, "neighbours": 2, "spins": "parallel", "J_meV": -0.5}, {"pair": "Mn–V", "distance_Å": 7.43, "neighbours": 2, "spins": "opposed", "J_meV": 2.7}, {"pair": "Mn–V", "distance_Å": 7.43, "neighbours": 2, "spins": "parallel", "J_meV": 1.5}, {"pair": "Mn–Mn", "distance_Å": 3.68, "neighbours": 2, "spins": "opposed", "J_meV": -36.6}, {"pair": "Mn–Mn", "distance_Å": 4.91, "neighbours": 2, "spins": "opposed", "J_meV": -12.0}, {"pair": "Mn–Mn", "distance_Å": 6.13, "neighbours": 2, "spins": "parallel", "J_meV": -26.0}, {"pair": "Mn–Mn", "distance_Å": 6.13, "neighbours": 2, "spins": "parallel", "J_meV": 3.8}, {"pair": "Mn–Mn", "distance_Å": 7.97, "neighbours": 2, "spins": "half opposed", "J_meV": -1.1}, {"pair": "Mn–Mn", "distance_Å": 7.97, "neighbours": 2, "spins": "half opposed", "J_meV": -0.8}, {"pair": "V–V", "distance_Å": 3.68, "neighbours": 2, "spins": "opposed", "J_meV": 16.1}]}, "ground_state": {"method": "r²SCAN", "program": "dft", "energy_above_hull_meV_per_atom": 69, "magnetic_order": "antiferromagnetic"}, "notes_on_the_results": {"notes": ["In this calculation it is an insulator, with a gap of 0.35 eV. That is judged on a k-mesh, between whose points so narrow a gap may close.", "All of one atom's couplings add up to: Mn +203, V +113 meV. In such a sum each counts as positive where it favours this order. The model fades them out between 7 and 14 Å, and each sum is of the faded ones, though the chief couplings are given whole. Pairs that the crystal's symmetry relates have different couplings in this order, which no Heisenberg model on a rigid lattice would give. One cause may be that the order strains the cell, so that the pairs' lengths differ from those listed by up to 0.05 Å. The couplings are therefore averaged, and then add up to: Mn +58.6, V −32.0 meV. In the model, parallel spins lie 62 meV per spin above this order, with the structure held.", "Cooled in UppASD, the model ends in a spiral or canted state, 29 meV per spin below this order. That gain is 81.4% of the cooled state's energy. In that state the V–V pairs at 3.68 Å that are opposed in this order have a mean cosine of +1.00, and the Mn–Mn pairs at 6.13 Å that are parallel in this order have a mean cosine of −0.92. That is for the averaged couplings. With those that were calculated, a small turn lowers this order's energy.", "In a classical Monte Carlo (UppASD) the cooled state orders at 144 K, against 383 K in mean field. Since that state isn't the collinear order that was calculated, neither of its temperatures is given as a value. Couplings from small turns may not hold so far from the calculated order, so they suggest only that turning some spins would lower it. In one direction its order has next to no stiffness, since its layers or chains are hardly coupled or since couplings cancel, and a lone layer or chain of such spins never quite orders. So the Monte Carlo's figure is only an estimate: the temperature at which the order spreads across the finite sample that was simulated, or across one of its layers. Whether and where the real crystal orders would depend on its anisotropy and on quantum fluctuations, which are left out.", "The response is on a k-mesh of 60 points, with a smearing of 0.05 eV.", "With the same couplings, quantum spins that all had one S would have mean-field and Curie–Weiss temperatures (S + 1)/S times as large as these classical ones. But the model's moments differ in size, and if the real spins do too, no such factor holds.", "For Cr, Mn, Fe and Ni, r²SCAN's couplings are usually too strong (judging by Alaei et al., arXiv:2504.15764). Classical spins order too low, which partly hides that in the temperature.", "The remaining notes are on the crystal's structure and ground state.", "In its magnetic order, a distortion strains the crystal by up to 0.8% and shifts atoms by up to 0.04 Å, which is averaged out in the structure that is given.", "Without a U, the gap in r²SCAN of a compound with moments on an open d shell can be several times too narrow."]}, "run_times": {"this_property": ["r²SCAN single point (24 atoms, 32 k-points, spin-polarised, light settings): 6 s on 16 vCPUs (AMD EPYC).", "r²SCAN single point with exchange couplings (24 atoms, 60 k-points, spin-polarised): 11 min on 16 vCPUs (Intel Xeon).", "UppASD, classical Heisenberg Monte Carlo temperature scan with the model's ground state (8 spins and 672 couplings per cell, supercells of some thousands of spins): 7.1 min on 2 vCPUs (AMD EPYC).", "Together these used 3.2 vCPU-hours."]}}